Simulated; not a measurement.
{"fragment": "Ti(N(CH3)2)2Cl2", "formula": "TiC4H12N2Cl2", "covered_by": "H*, 9 in the cell, or 6.6 a nm²", "face": "γ-TiAl(110)", "about": "Part of a network of reactions for the thermal atomic layer deposition of TiAl on itself. The slab was cut from the crystal at rev-vdW-DF2's lattice (a = 2.808, c = 4.064 Å), and is 8.4 Å thick, with its lowest 57% of atoms held and Al outermost. Its indices are those of the usual four-atom cell, whose a is √2 times that one. In rev-vdW-DF2 it had the lowest surface energy, by only 1 to 3%, of 8 endings of 5 low-index faces that aren't polar, each in its smallest cell, at chemical potentials midway between those of the film's equilibria with its two neighbouring solids. In rev-vdW-DF2's tests of this slab with Cl, CO and an adatom, a finer k-mesh than the energies' moved an energy of adsorption by up to 0.02 eV (1.3%), a wider cell (where the site was the same) by 0.02 eV (1.4%), and more held layers by 0.09 eV (6.0%), where the percentages are of those energies' mean size. The film is taken to be this form of the crystal, though it may grow in another, or be amorphous. The clean slab has no moment in rev-vdW-DF2, but r²SCAN+rVV10 has a magnetic state that is 5 meV an atom lower, which isn't used.", "method": "Plane-wave PAW DFT in our DFT code. rev-vdW-DF2 made the structures and vibrations, from starts that learned potentials proposed, and r²SCAN+rVV10, optB88-vdW and RPBE are single points on those structures. optB88-vdW is close kin to rev-vdW-DF2, so their agreement shows little. RPBE has no dispersion, so it binds large fragments too weakly, to the slab and to each other. A star marks what is adsorbed. Energies are electronic, with no zero-point energy unless they say so. PET-MAD ran with D3 dispersion. The slab is Al48Ti36, with its lowest 48 atoms held, in a cell of 1.37 nm² by 25 Å, with a dipole correction. Its k-mesh is 2×2 shifted for structures and 3×3 for energies, which are extrapolated from a Gaussian smearing of 0.2 eV. Each energy had a search for lower electronic states. rev-vdW-DF2's also tested for a magnet, and the other methods have spin only where it found one. In a bond or a structure the slab's atoms are marked (s) and the layer's (l), and z is from the slab's highest atom under the layer alone. Atoms count as bonded within 1.22 times the sum of their covalent radii plus 0.1 Å, and hollows of different stacking aren't told apart. Wavenumbers are with the slab held still, so by the reduced mass the stretch of a bond to one of its atoms is too low, by up to about half where that atom is much the lighter. The layer is held still too, so the stretch of a heavy atom's bond to one of its light atoms can be several times too low. The layer's copies are spectators, and whatever the equation names is added to them. Every structure has that same count, which stay whole on the slab but are arranged anew, and its energy is taken against the layer alone, as its own search arranged it, which needn't be the lowest way. What is added can squeeze the spectators into the rest of a small cell, which can cost more than on a wide face at this coverage. Only a metal atom that is added, bare or in a complex, may bond to spectators, and not if one of its ligands is their like. Any other bond to one counts as another species, and so as another step. Whether such a layer would form, or last at a process's temperature, isn't tested here.", "the_layer_alone_in_rev-vdW-DF2": {"copies_by_their_bonds": {"H to 1 Al and 2 Ti": 8, "H to 2 Al and 2 Ti": 1}}, "known_errors": ["Against 9 binding energies of H, O and small molecules on Ru, Rh and Ir, derived from measurements, the mean absolute error was 0.33 eV (29% of the mean size) in rev-vdW-DF2, 0.49 (43%) in r²SCAN+rVV10, 0.33 (29%) in optB88-vdW and 0.29 (25%) in RPBE. In rev-vdW-DF2, all of them were too strong. RPBE's error is mostly that of NH₃ and two alkanes, which it binds too weakly or not at all. In rev-vdW-DF2, 7 differences between them of over 0.2 eV (0.61 on average) were 25% off, and 100% had the right sign. So rev-vdW-DF2 missed our pass mark (0.2 eV and 25%, with differences under 50% off and 85% right in sign). Trends between faces are barely tested. No measured case had a halogen, a precursor or a large ligand, or was on Mo or a compound.", "In all 26 whole reactions that were checked against tabulated enthalpies (of metal halides, carbonyls and RuO₄), all four methods put the way from the gaseous precursor to the film too far uphill, by a mean 1.6 to 1.9 eV a molecule (47% to 57% of the mean size). Their spread doesn't show this error, and how it's shared among the steps is unknown.", "That check is of clean faces. Among spectators only two values were checked, water's binding among O on Ru and CO's barrier to burning among O on Rh (with 0.44 of a layer, against the measured 0.5), and the mean absolute error was 0.18 eV (20% of the mean size) in rev-vdW-DF2, 0.33 (37%) in r²SCAN+rVV10, 0.18 (21%) in optB88-vdW and 0.27 (30%) in RPBE. These are too few for a pass.", "A lower arrangement may exist. A fragment that is no step's reactant has seldom had such a start.", "Of 161 random states and tops on covered faces, a search twice as long from another seed found one lower by over 0.1 eV for 29 (18%), by 1.12 eV at most, and only a higher one for 25. It found one for 1 of the 2 that had none.", "In 14 random cases with no spin in the narrower cells, VASP's r²SCAN+rVV10 gave the saddles' heights over their two ends within 0.008 eV of this program's on average (1.0% of their mean size), and 0.04 eV at worst."], "search": "The learned potential PET-MAD relaxed 56 starts, and then 32 changes to the lowest. The starts brought the free molecule down onto the layer or into a hole in it, or took its poses from the clean face, so a lower form may lie behind a barrier. Another learned potential relaxed the lowest again. DFT relaxed 4 of the proposed structures.", "reaction": "Ti(N(CH3)2)2Cl2(g) → Ti(N(CH3)2)2Cl2*", "its_energy_eV": {"covered": {"rev-vdW-DF2": -2.6, "r²SCAN+rVV10": -2.85, "optB88-vdW": -2.72, "RPBE": -0.65, "range": "2.20 eV, 100% of their mean size (0.25 eV without RPBE)", "signs": "agree"}, "clean": {"rev-vdW-DF2": -2.32, "r²SCAN+rVV10": -2.51, "optB88-vdW": -2.41, "RPBE": -0.43}}, "rise_from_the_clean_face_eV": {"rev-vdW-DF2": -0.28, "r²SCAN+rVV10": -0.34, "optB88-vdW": -0.31, "RPBE": -0.22, "range": "0.12 eV, 42% of their mean size (0.06 eV without RPBE)", "signs": "agree"}, "entrance": "PET-MAD pressed the molecule through the layer onto the slab and lifted it off in several ways, and DFT relaxed only the highest point of the lowest one or two, with the height of its centre held and springs that keep its bonds from stretching far, which can raise it. A point whose layer then moved by over 0.8 Å is passed over, so the easiest way in may be lower. It lay 2.6 Å from the slab, and at -0.61 eV against the free molecule in rev-vdW-DF2. So no clear barrier over the gas was seen, but the potential may hide one further in.", "in_rev-vdW-DF2": {"bonded": "Ti to 4 Al and 1 Ti; N to 1 Al (×2); Cl to 1 Al (×2)", "bonded_on_the_clean_face": "Ti to 4 Al and 1 Ti; N to 1 Al (×2); Cl to 1 Al (×2)", "bonds_to_the_slab_Å": {"Ti1–Al(s)": [2.81, 2.81, 2.87, 2.87], "Ti1–Ti(s)": [2.9], "N6–Al(s)": [1.96], "N15–Al(s)": [1.97], "Cl20–Al(s)": [2.4], "Cl21–Al(s)": [2.41]}, "own_bonds_Å": {"Ti1–N6": 2.26, "C2–N6": 1.48, "N6–C7": 1.48, "Ti1–N15": 2.25, "C11–N15": 1.48, "N15–C16": 1.48, "Ti1–Cl20": 2.42, "Ti1–Cl21": 2.42}, "bader_charge_e": -1.7, "bader_charges_e": {"Ti1": 1.32, "C2": 0.3, "N6": -1.35, "C7": 0.3, "C11": 0.3, "N15": -1.35, "C16": 0.3, "Cl20": -0.76, "Cl21": -0.76}, "work_function_eV": {"the_layer_alone": 3.92, "with_it": 3.7}, "moment_of_the_cell_μB": 0.18, "to_the_nearest_spectators_Å": ["H14–H(l) 2.54", "C2–H(l) 2.86", "C16–H(l) 2.90"], "structure_Å": "Ti1 0.00 0.00 1.72; C2 2.94 -1.06 2.78; H3 3.66 -1.89 2.75; H4 3.39 -0.21 2.25; H5 2.79 -0.77 3.84; N6 1.66 -1.48 2.16; C7 1.29 -2.75 2.81; H8 2.15 -3.45 2.78; H9 1.02 -2.60 3.87; H10 0.44 -3.23 2.30; C11 -1.29 2.76 2.74; H12 -2.15 3.46 2.70; H13 -1.01 2.64 3.80; H14 -0.44 3.22 2.22; N15 -1.66 1.46 2.15; C16 -2.92 1.05 2.81; H17 -3.65 1.89 2.78; H18 -3.38 0.19 2.31; H19 -2.75 0.79 3.87; Cl20 -1.58 -1.66 2.49; Cl21 1.59 1.65 2.50; Ti(s) 0.01 -0.01 -1.18; Al(s) -1.81 -1.53 0.10; Al(s) 1.79 -1.54 0.20; Al(s) -1.84 1.47 0.19; Al(s) 1.83 1.50 0.10; H(l) -0.16 4.24 -0.09; H(l) 3.61 -1.42 0.03; H(l) -3.66 1.32 0.02"}, "doubts": ["Some of these results are doubtful; see the notes after them."], "notes_on_the_results": {"doubts": ["Ti(N(CH3)2)2Cl2* has a moment, but r²SCAN+rVV10 would make the whole slab a magnet. So that method ran without spin, and its energy includes rev-vdW-DF2's change with spin, of 0.00 eV."]}, "run_times": ["a search for a fragment's layers with the learned potential PET-MAD (116 atoms): 2,488 s on 16 vCPUs (AMD EPYC).", "anneals by molecular dynamics, and relaxations with a learned potential, and not DFT (93 atoms): 123 s on one shared H100.", "relaxations with a learned potential, and not DFT, 2 runs (93 to 114 atoms): 1 to 2 s each on one shared H100.", "rev-vdW-DF2 relaxation of a slab in our DFT code, 9 runs (93 to 114 atoms): 52 to 368 s each on 16 vCPUs (AMD EPYC, Intel Xeon).", "rev-vdW-DF2 single point on a slab in our DFT code, with a search for lower electronic states, 9 runs (93 to 114 atoms): 21 to 384 s each on 16 vCPUs (AMD EPYC, Intel Xeon).", "a search for a fragment's poses with the learned potential PET-MAD (105 atoms): 1,780 s on 16 vCPUs (AMD EPYC).", "a search for a fragment's poses among spectators with the learned potential PET-MAD (114 atoms): 899 s on 16 vCPUs (AMD EPYC).", "r²SCAN+rVV10 single point on a slab in our DFT code, with a search for lower electronic states, 5 runs (93 to 114 atoms): 142 to 355 s each on 16 vCPUs (AMD EPYC, Intel Xeon).", "optB88-vdW single point on a slab in our DFT code, with a search for lower electronic states, 4 runs (93 to 114 atoms): 32 to 106 s each on 16 vCPUs (AMD EPYC, Intel Xeon).", "RPBE single point on a slab in our DFT code, with a search for lower electronic states, 4 runs (93 to 114 atoms): 32 to 215 s each on 16 vCPUs (AMD EPYC, Intel Xeon).", "rev-vdW-DF2 single point on a slab in our DFT code, with a search for lower electronic states (114 atoms): 195 s on 32 vCPUs (AMD EPYC).", "rev-vdW-DF2 force constants of an adsorbate by finite differences in our DFT code, 4 runs (114 atoms): 702 to 914 s each on 16 vCPUs (AMD EPYC).", "optB88-vdW single point on a slab in our DFT code, with a search for lower electronic states (114 atoms): 208 s on 32 vCPUs (AMD EPYC).", "RPBE single point on a slab in our DFT code, with a search for lower electronic states (114 atoms): 287 s on 32 vCPUs (Intel Xeon).", "rev-vdW-DF2 relaxation with a molecule's height held in our DFT code, with the learned potential PET-MAD choosing the steps, 2 runs (114 atoms): 287 to 497 s each on 16 vCPUs (AMD EPYC)."]}